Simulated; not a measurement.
{"formula": "K3Ce3CrS8", "space_group": "R-3m", "property": "magnetocrystalline anisotropy and orbital moments", "method": {"name": "r²SCAN with spin–orbit coupling, by second variation with a local stand-in for r²SCAN's exchange–correlation kernel in the spins' response", "program": "dft", "known_error": "Our tests hardly cover such a crystal, and so don't give its error."}, "notes": ["These values belong to the calculated collinear order, which may well not be the real one, and another order would have others.", "None of the figures below is given as a value, since its Ce has a 4f moment, which semilocal functionals spread into a band, so that in our tests on CeRh₃B₂ and CePd₂Al₃, of three such metals, PBE's easy direction was wrong.", "The finest k-mesh has 800 points, with 222 empty bands and a smearing of 0.1 eV.", "An element's sites are numbered as they come in the structure.", "The remaining notes are on the crystal's structure and ground state.", "r²SCAN leaves the 4f electron of trivalent Ce at the Fermi level, which can make an insulator a metal. A partly filled 4f shell has several states in r²SCAN, and a calculation can end in one that is up to 0.1 eV per atom above the lowest.", "Without a U, r²SCAN+rVV10 can turn an insulating sulfide or selenide with moments into a metal, as r²SCAN did GaV₄S₈ in our tests, though most such metals had no gap in HSE06 either.", "r²SCAN+rVV10 can give a metal moments that are too large, or that the real one lacks, and can choose the wrong order."], "caution": "The crystal's structure or ground state is in some doubt; see the notes after the results.", "structure": {"cell": {"a": 8.037, "c": 22.111}, "sites": [["K", "9d", 0.5, 0, 0.5], ["Ce", "9e", 0.5, 0, 0], ["Cr", "3a", 0, 0, 0], ["S", "6c", 0, 0, 0.2628], ["S", "18h", 0.151, 0.849, 0.063]], "relaxed_in": "r²SCAN+rVV10", "starting_structure": "a calculated one from the Alexandria database"}, "values": {"anisotropy_constant_MJ_per_m3": null}, "ground_state": {"method": "r²SCAN+rVV10", "program": "dft", "energy_above_hull_meV_per_atom": 68, "magnetic_order": "ferromagnetic", "kind_of_order_is_decided_in_this_method": false}, "notes_on_the_results": {"notes": ["Spin–orbit coupling is added to the collinear state by second variation. In r²SCAN the spin moments within atomic spheres are Ce 0.72, Cr 2.87, S2 −0.05 μB. The net spin moment gives μ₀M = 0.14 T. The magnetic atoms are taken to be those of Ce and Cr.", "The easy axis comes out as c. Spins at right angles to it, along a, cost 0.281 meV per magnetic atom more, so K = 0.44 MJ/m³, to within about 0.03 from the k-points and their smearing.", "Orbital moments within atomic spheres, in second variation, with the spins along c and then along a, and positive where parallel to the atom's spin: Ce −0.168 and −0.185; Cr −0.025 and −0.023 μB.", "The remaining notes are on the crystal's structure and ground state.", "The magnetic order is undecided, since the lowest states are too close to rank with confidence.", "The ground state's Fermi level lies about 0.1 eV above a gap of about 1.0 eV, with 2 electrons between them for every 15 atoms, and less than 0.1 eV below a gap of about 0.6 eV, with 1 hole between them for every 15 atoms."]}, "run_times": {"this_property": ["r²SCAN single point with force-theorem magnetic anisotropy, 2 runs (15 atoms, 100 k-points, spin-polarised): 3.0 min and 6.0 min (800-point k-mesh for the non-self-consistent bands) on 16 vCPUs (Intel Xeon).", "pymatgen, Ewald sums of magnetic dipoles: 1 s on 4 vCPUs (Intel Xeon).", "Together these used 2.4 vCPU-hours."]}}